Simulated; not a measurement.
{"formula": "RhSF", "space_group": "P3m1", "property": "point defect", "of": {"defect": "interstitial H"}, "method": {"name": "r²SCAN+rVV10 supercell at one k-point, searched from several starting structures in PBEsol, corrected for its size, and set against HSE06's band edges", "program": "VASP 6.6.1, with our DFT code for the band edges and the permittivity, and pydefect 0.10.1 for the correction"}, "notes": ["Charges from +1 to −1 were calculated, in a supercell of 54 atoms whose images lie 9.8 Å apart. There, at one mean-value k-point, away from Γ, VASP relaxed twelve defect structures with PBEsol, and then, with r²SCAN+rVV10, the best at each charge that the defect held. A relaxation stops, often at its first step in the second functional, once it is predicted to gain under 4 meV more in the first or 8 meV in the second, and that gain is counted. One that runs out of steps may have up to 50 meV left. The size correction (after Kumagai and Oba) uses a static permittivity of 5.0 to 17.5 by axis.", "F₂ and H₂ are taken as no richer than at 1000 K and 1 bar, and all else is at 0 K. Steam and hydrogen's other gaseous compounds are counted only as solids at 0 K, so in a crystal that hydrogen reduces easily the true formation energy is higher.", "Only its likeliest places were calculated, so a lower one may have been missed. Only the nearest neighbours are listed, so longer bonds may be left out.", "The remaining notes are on the crystal's structure and ground state.", "In our tests on compounds of Rh, Ir, Pd, Pt or Au with oxygen or a halogen, the gap in r²SCAN+rVV10 was typically 30 to 50% narrower than HSE06's, which may itself be too wide."], "caution": "Some of these results are doubtful; see the notes after them.", "structure": {"cell": {"a": 3.276, "c": 4.817}, "sites": [["Rh", "1a", 0, 0, 0], ["S", "1b", "1/3", "2/3", 0.2467], ["F", "1c", "2/3", "1/3", 0.7524]], "relaxed_in": "r²SCAN+rVV10", "starting_structure": "a guess, made by putting other elements into another crystal's structure, and relaxing or resizing it with learned potentials"}, "values": {"host_band_gap_eV": 2.05, "stable_charges": null, "transition_levels": [{"charges": "+1/0", "above_valence_band_eV": null, "below_conduction_band_eV": null}, {"charges": "0/-1", "above_valence_band_eV": null, "below_conduction_band_eV": null}], "formation_energy_with_fermi_level_at_valence_band_top_eV": {"+1": 0.18, "0": null, "-1": 3.73}, "formation_energy_with_fermi_level_in_mid_gap_eV": null, "growth_for_these_energies": {"favours_the_defect": "most", "chemical_potentials_from_elements_at_0_K_eV": {"H": -0.87}, "in_equilibrium_with": ["solid HF from our own calculations", "solid Rh₁₇S₁₅ from the Materials Project", "solid Rh₃S₄ from the Materials Project"]}, "unpaired_electrons": {"+1": 0, "0": 1, "-1": 0}}, "ground_state": {"method": "r²SCAN+rVV10", "program": "our DFT code", "energy_above_hull_meV_per_atom": 0, "magnetic_order": "none"}, "notes_on_the_results": {"notes": ["Aligned by the mean electrostatic potential, HSE06's valence-band top lies 0.64 eV below r²SCAN+rVV10's, and its conduction-band bottom 0.24 eV above r²SCAN+rVV10's, whose gap is 1.17 eV with the supercell's settings. Unless it is said below, a deep level stays put while those edges move, so its depth changes by that edge's shift.", "At a charge of +1, it has 1 S at 1.37 Å. At a charge of −1, it has 2 Rh at 1.74 to 1.79 Å and 1 F at 1.82 Å, and one F atom has moved 1.0 Å away from it. At a charge of 0 the defect has the localised electron. 34% of its orbital is on one Rh, with 24% in all on two more Rh nearby. The first Rh's 3 bonds to F, of 2.16 to 2.27 Å, lengthen by between 0.01 and 0.16 Å, and its 3 bonds to S, of 2.19 to 2.24 Å, change by between −0.02 and +0.02 Å. Farther out, one H at 3.06 Å moves most, by 0.24 Å.", "From H₂ gas at 1000 K and 1 bar, whatever else that would form, H⁺ costs 0.02 eV with the Fermi level at the valence-band top.", "The following capture's numbers are only for information, and aren't settled, since the energy of one of its two charges isn't. At a charge of 0 the defect can capture a hole from the valence-band top, which frees 1.68 eV. The atoms then move, by 2.1 amu^½ Å in mass-weighted distance, and give 0.26 eV to phonons, so the emission peaks at 1.42 eV. Of that relaxation, 0.09 eV is the correction for the cell's size, mostly for the ions' polarisation beyond it. The motion and its forces are only those within the cell. By the forces that set off that motion, the phonons' mean energy is 38 meV, and so the Huang–Rhys factor is 6.9. That makes the band 0.24 eV wide at half its height in the cold, and 0.30 eV at 300 K. The two states' parabolas cross 1.9 eV up, which is the classical barrier to capture without light. Any error in HSE06's gap passes into these energies.", "At a charge of 0 the electron is loosely trapped. In our tests such ones came out up to 1.1 eV deeper than in HSE06, so that charge's energy and levels aren't settled. That charge may be the lowest in mid-gap, so the energy there isn't settled.", "These numbers aren't settled, and are only for information. The charges that came out stable are +1, 0 and −1. With the Fermi level at the valence-band top, the formation energy came out at 1.86 eV at a charge of 0. A localised carrier's energy is from an orbital of the distorted cell without it, and moves with its band edge from r²SCAN to HSE06. Counted from the valence-band top, the runs put the level (+1/0) at 1.68 eV and the level (0/−1) at 1.86 eV. In mid-gap the formation energy came out at 1.21 eV."], "on_the_method": {"known_error": "This sort of defect wasn't checked systematically, but donors' levels deeper than 0.1 eV were 0.4 eV from measured ones on average, and anion vacancies' 0.6 eV; formation energies were 0.5 eV off for Schottky and Frenkel pairs, nearly all in halides, and a like calculation of neutral oxygen vacancies was 0.8 eV off."}}, "run_times": {"this_property": ["Our DFT code, r²SCAN single point, 2 runs (3 atoms): 3 s (972 k-points) and 4 s (240 k-points) on 4 vCPUs.", "Our DFT code, r²SCAN single point with band energies, 3 runs (3 atoms, 240 k-points): from 3 s (bands at 17 k-points) to 6 s (bands at 193 k-points) on 4 vCPUs (AMD EPYC), summing to 13 s.", "Our DFT code, HSE06 single point with band energies (3 atoms, 384 k-points, bands at 3 k-points): 14 s on 16 vCPUs (Intel Xeon).", "Our DFT code, r²SCAN single point with band energies (3 atoms, 450 k-points, bands at 4 k-points): 7 s on 4 vCPUs (Intel Xeon).", "Our DFT code, r²SCAN DFPT Γ-point phonons, permittivity and Born charges with their ground state (3 atoms, 384 k-points, further k-points of its own for the field's response): 19 s on 4 vCPUs (Intel Xeon).", "pydefect, finite-size charge corrections, 19 runs: 2 to 3 s each on 4 vCPUs (Intel Xeon), summing to 40 s.", "Its runs, timed or not, include those on the perfect crystal, and any on an element, but not those behind its hull of competing phases."]}}